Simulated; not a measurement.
{"formula": "Zr3TaFe8", "space_group": "R3m", "property": "electric field gradients and quadrupole couplings", "method": {"name": "r²SCAN", "program": "dft", "known_error": "In our tests on 74 crystals, none a known magnet or with a U, 83 quadrupole couplings lay typically 10% from the measured ones, but small ones can be far off, and in four salts with nearly degenerate d orbitals Fe's Mössbauer splittings were mostly 1.6 to 3 times too large."}, "notes": ["The gradients are for atoms at rest. Vzz is the tensor's principal value of largest size. A coupling is the size of eQVzz/h, for the isotope's tabulated quadrupole moment Q (Stone, IAEA, INDC(NDS)-0833, 2021). A site's number counts its element's sites in the structure's order.", "Spin–orbit coupling is left out, which can move the gradients at and beside Ta. In our tests it moved some heavy elements' by next to nothing, and Bi's in Bi₂Se₃ by over half.", "The gradients are those of the magnetic state, whose order, uneven filling of the orbitals or slight distortion can give a site a gradient or an asymmetry that the structure's symmetry forbids. Where it makes a site's atoms differ, the largest is given. An NQR line leaves out the hyperfine field of that order, which would split it.", "The remaining notes are on the crystal's structure and ground state.", "r²SCAN puts the magnetic metals Cr, Fe and Co too low in energy beside many of their compounds, so one that has been made can seem unstable, most of all where that element is among its competing phases.", "The magnetic orders were compared without spin–orbit coupling, which is strong on Ta, and can change which is lowest.", "r²SCAN can give a metal moments that are too large, or that the real one lacks, and can choose the wrong order."], "values": {"sites": {"Zr1": {"Vzz_1e21_V_per_m2": 1.08, "asymmetry": 0.0, "isotope": "91Zr", "quadrupole_coupling_size_MHz": 4.61, "highest_NQR_line_MHz": 1.38}, "Zr2": {"Vzz_1e21_V_per_m2": 0.27, "asymmetry": 0.0, "isotope": "91Zr", "quadrupole_coupling_size_MHz": 1.17, "highest_NQR_line_MHz": 0.351}, "Zr3": {"Vzz_1e21_V_per_m2": -0.97, "asymmetry": 0.0, "isotope": "91Zr", "quadrupole_coupling_size_MHz": 4.14, "highest_NQR_line_MHz": 1.24}, "Ta": {"Vzz_1e21_V_per_m2": -1.26, "asymmetry": 0.0, "Vzz_axis": "along c (towards a neighbouring Zr)", "isotope": "181Ta", "quadrupole_coupling_size_MHz": 96.8, "highest_NQR_line_MHz": 20.7}, "Fe1": {"Vzz_1e21_V_per_m2": -5.34, "asymmetry": 0.0}, "Fe2": {"Vzz_1e21_V_per_m2": -4.52, "asymmetry": 0.0}, "Fe3": {"Vzz_1e21_V_per_m2": -5.1, "asymmetry": 0.04}, "Fe4": {"Vzz_1e21_V_per_m2": -4.79, "asymmetry": 0.02}}}, "structure": {"cell": {"a": 4.974, "c": 24.385}, "sites": [["Zr", "3a", 0, 0, 0], ["Zr", "3a", 0, 0, 0.1258], ["Zr", "3a", 0, 0, 0.502], ["Ta", "3a", 0, 0, 0.6261], ["Fe", "3a", 0, 0, 0.3132], ["Fe", "3a", 0, 0, 0.8135], ["Fe", "9b", 0.1672, 0.8328, 0.3956], ["Fe", "9b", 0.1665, 0.8335, 0.8979]], "relaxed_in": "r²SCAN", "starting_structure": "a calculated one from the Materials Project"}, "ground_state": {"method": "r²SCAN", "program": "dft", "energy_above_hull_meV_per_atom": 16, "magnetic_order": "ferrimagnetic"}, "notes_on_the_results": {"notes": ["By Löwdin's projections, Ta's d orbitals hold 4.08 electrons, and dxy + dx²−y² − (dxz + dyz)/2 − dz² is −0.02, with z along the axis of Vzz. These counts move charge from anions to cations, so they compare only between sites with like neighbours, and to about 0.03 electron. A positive imbalance makes Vzz more positive, but uneven p orbitals, which aren't counted, often outweigh it.", "At Zr1, Zr2, Zr3, Fe1, Fe2, Fe3 and Fe4, a coarser mesh of k-points may change the gradient by up to a quarter, or by 0.04 × 10²¹ V/m² where it is small."]}, "run_times": {"this_property": ["r²SCAN single point with electric field gradients, 2 runs (12 atoms, spin-polarised): 33 s (500 k-points) and 71 s (1,323 k-points) on 16 vCPUs (AMD EPYC).", "r²SCAN single point (12 atoms, 500 k-points, spin-polarised): 48 s on 16 vCPUs (AMD EPYC).", "Together these used 41 vCPU-minutes."]}}